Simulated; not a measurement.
{"formula": "La3As2Te", "space_group": "P-3m1", "property": "electron–phonon coupling and superconductivity", "method": {"name": "Harmonic phonons and their coupling to the electrons by linear response in PBEsol, with spin–orbit coupling, and then the isotropic Eliashberg equations, with an assumed μ* of 0.13, the conventional value (arXiv:cond-mat/9604124), which we take at the phonons' root mean square energy", "program": "dft", "known_error": "In our tests on 11 heavy superconductors it gave 0.4 to 3.4 times the measured transition temperatures, and typically 0.8 times."}, "notes": ["The mesh of phonons stands for a supercell 13 Å wide. The electrons' smearing of 0.4 eV, with which the phonons were calculated, can hide a weak charge-density wave. For the sums over the Fermi surface, the phonons and their coupling were interpolated onto a much denser mesh.", "A transition temperature of zero means that none was found down to 0.1 K.", "It's in PBEsol since we don't run r²SCAN's linear response with spin–orbit coupling."], "caution": "Some of these results are doubtful; see the notes after them.", "values": {"electron_phonon_coupling_lambda": 0.16, "lambda_by_the_element_that_moves": {"La": 0.08, "As": 0.06, "Te": 0.02}, "three_lowest_branches_share_of_lambda_percent": 11, "most_strongly_coupled_share_of_the_zone_that_gives_half_of_lambda_percent": 43, "superconducting_temperature_K": 0.0, "superconducting_temperature_at_other_mu_star_K": {"0.10": 0, "0.16": 0}, "superconducting_temperature_anisotropic_K": 0.0, "sommerfeld_coefficient_with_phonon_enhancement_mJ_per_K2_per_mol_of_formula_units": 4.6, "states_of_both_spins_at_fermi_level_per_eV_per_atom": 0.28, "plasma_energy_eV": 3.1, "root_mean_square_fermi_speed_1e6_m_per_s": 0.62, "coupling_weighted_logarithmic_mean_phonon_energy_meV": 15, "coupling_weighted_root_mean_square_phonon_energy_meV": 16, "lambda_times_mean_square_phonon_energy_meV2": 42, "phonon_energy_below_which_half_of_lambda_lies_meV": 16, "highest_phonon_energy_meV": 22}, "structure": {"cell": {"a": 4.409, "c": 10.979}, "sites": [["La", "1a", 0, 0, 0], ["La", "2d", "1/3", "2/3", 0.3095], ["As", "2d", "1/3", "2/3", 0.8377], ["Te", "1b", 0, 0, 0.5]], "relaxed_in": "r²SCAN+rVV10", "starting_structure": "a calculated one from the Open Quantum Materials Database"}, "ground_state": {"method": "r²SCAN+rVV10", "program": "dft", "energy_above_hull_meV_per_atom": 0, "magnetic_order": "none"}, "notes_on_the_results": {"notes": ["The values aren't for the structure given, but for the one to which it relaxes again in PBEsol without dispersion forces or spin–orbit coupling, where its volume is 3.1% smaller.", "With an eighth of the points on the mesh for the Fermi surface, λ comes out within 1%. The full mesh's density of states is within 3% of the converged one. The phonons' own mesh wasn't refined. The phonons were calculated directly at none of the wavevectors that would double the primitive cell, so an instability there could be missed."]}, "run_times": {"this_property": ["PBEsol single point, 2 runs (6 atoms): 6 s (75 k-points) and 19 s (605 k-points) on 4 vCPUs (Intel Xeon).", "PBEsol relaxation (6 atoms, 243 k-points, 4 steps): 13 s on 4 vCPUs (Intel Xeon).", "PBEsol+SOC DFPT electron–phonon coupling with its ground state, Boltzmann resistivity and Eliashberg equations (6 atoms, 243 k-points, 9-point q-mesh, 4,608-point fine k- and q-mesh): 94 min on 60 vCPUs (Intel Xeon).", "Together these used 94 vCPU-hours."]}}